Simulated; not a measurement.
{"formula": "CsRb2MoCl6", "space_group": "Pmmn", "property": "electric field gradients and quadrupole couplings", "method": {"name": "r²SCAN+U+rVV10 (U = 2.7 eV on Mo)", "program": "dft", "known_error": "In our tests on 74 crystals, none a known magnet or with a U, 83 quadrupole couplings lay typically 10% from the measured ones, but small ones can be far off, and in four salts with nearly degenerate d orbitals Fe's Mössbauer splittings were mostly 1.6 to 3 times too large."}, "notes": ["The gradients are for atoms at rest. Vzz is the tensor's principal value of largest size. A coupling is the size of eQVzz/h, for the isotope's tabulated quadrupole moment Q (Stone, IAEA, INDC(NDS)-0833, 2021). A site's number counts its element's sites in the structure's order.", "The gradients are those of the magnetic state, whose order, uneven filling of the orbitals or slight distortion can give a site a gradient or an asymmetry that the structure's symmetry forbids. Where it makes a site's atoms differ, the largest is given. An NQR line leaves out the hyperfine field of that order, which would split it.", "The remaining notes are on the crystal's structure and ground state.", "r²SCAN+U+rVV10 can choose the wrong magnetic order, or give one to a crystal that really has none."], "caution": "Some of these results are doubtful; see the notes after them.", "values": {"sites": {"Cs": {"Vzz_1e21_V_per_m2": -6.82, "asymmetry": 0.83, "isotope": "133Cs", "quadrupole_coupling_size_MHz": 0.565, "highest_NQR_line_MHz": 0.112}, "Rb": {"Vzz_1e21_V_per_m2": 2.66, "asymmetry": 0.76, "isotope": "87Rb", "quadrupole_coupling_size_MHz": 8.57, "highest_NQR_line_MHz": 4.68}, "Mo": {"Vzz_1e21_V_per_m2": -0.25, "asymmetry": 0.27, "isotope": "95Mo", "quadrupole_coupling_size_MHz": 0.131, "highest_NQR_line_MHz": 0.039}, "Cl1": {"Vzz_1e21_V_per_m2": 9.78, "asymmetry": 0.19, "Vzz_axis": "along b (towards a neighbouring Mo)", "isotope": "35Cl", "quadrupole_coupling_size_MHz": 19.3, "highest_NQR_line_MHz": 9.71}, "Cl2": {"Vzz_1e21_V_per_m2": 10.4, "asymmetry": 0.04, "Vzz_axis": "towards a neighbouring Mo", "isotope": "35Cl", "quadrupole_coupling_size_MHz": 20.6, "highest_NQR_line_MHz": 10.3}, "Cl3": {"Vzz_1e21_V_per_m2": 9.82, "asymmetry": 0.03, "Vzz_axis": "towards a neighbouring Mo", "isotope": "35Cl", "quadrupole_coupling_size_MHz": 19.4, "highest_NQR_line_MHz": 9.7}}}, "structure": {"origin_choice": 2, "cell": {"a": 7.146, "b": 10.921, "c": 9.207}, "sites": [["Cs", "2a", 0.25, 0.25, 0.1653], ["Rb", "4e", 0.25, 0.0443, 0.6612], ["Mo", "2b", 0.25, 0.75, 0.326], ["Cl", "4e", 0.25, 0.5239, 0.3217], ["Cl", "4f", 0.5017, 0.25, 0.8595], ["Cl", "4f", 0.5124, 0.25, 0.4772]], "relaxed_in": "r²SCAN+U+rVV10 (U = 2.7 eV on Mo)", "starting_structure": "a calculated one from the Alexandria database"}, "ground_state": {"method": "r²SCAN+U+rVV10", "program": "dft", "energy_above_hull_meV_per_atom": 41, "magnetic_order": "antiferromagnetic"}, "notes_on_the_results": {"notes": ["By Löwdin's projections, Cl1's p orbital along the axis of Vzz holds 1.72 electrons, and the two across it 1.92 each on average; Cl2's p orbital along the axis of Vzz holds 1.71 electrons, and the two across it 1.93 each on average; Cl3's p orbital along the axis of Vzz holds 1.72 electrons, and the two across it 1.93 each on average. These counts move charge from anions to cations, so they compare only between sites with like neighbours, and to about 0.03 electron. In our tests such counts followed large changes of a gradient, but not always those of about 10%.", "Where the asymmetry is near 1, Vzz's sign and axis say little.", "The remaining notes are on the crystal's structure and ground state.", "The spins lie 7.1 Å or more apart and hardly couple, so they would be paramagnetic at all but the lowest temperatures.", "The gap in r²SCAN+U+rVV10 may be too narrow, but a U on Mo or W can also open a gap in a crystal that is really a metal."]}, "run_times": {"this_property": ["r²SCAN+U+rVV10 single point with electric field gradients (20 atoms, 60 k-points, spin-polarised): 99 s on 16 vCPUs (Intel Xeon).", "r²SCAN+U+rVV10 single point (20 atoms, 60 k-points, spin-polarised): 86 s on 16 vCPUs (Intel Xeon).", "Together these used 49 vCPU-minutes."]}}